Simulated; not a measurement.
{"formula": "Ta2C", "space_group": "P-3m1", "property": "relaxed structure and ground state", "method": {"name": "PBEsol", "program": "VASP 6.6.1", "in_general": "The crystal is relaxed with density functional theory in VASP, a plane-wave PAW code, using PBEsol, a GGA functional, with spin. DFT starts from a learned potential's guess (PET-MAD or PET-OMat) where that lies near the starting structure, and from the starting structure too where the guess goes far. A few collinear magnetic orders are tried wherever a moment survives, and the relaxation keeps the starting symmetry unless such an order lowers it. All this is at 0 K, for perfectly ordered crystals, without zero-point energy, spin–orbit coupling, a Hubbard U or long-range dispersion forces. VASP gives the energies, forces and stresses, and our own optimiser moves the atoms and the cell, with the stress corrected for the finite cutoff."}, "structure": {"cell": {"a": 3.095, "c": 4.922}, "sites": [["Ta", "2d", "1/3", "2/3", 0.2532], ["C", "1a", 0, 0, 0]], "relaxed_in": "PBEsol", "starting_structure": "a measured one from the Crystallography Open Database", "before_relaxation": {"space_group": "P-3m1", "cell": {"a": 3.106, "c": 4.946}, "sites": [["Ta", "2d", "1/3", "2/3", 0.252], ["C", "1a", 0, 0, 0]]}}, "values": {"volume_Å3_per_atom": 13.61, "density_g_per_cm3": 15.2, "formation_energy_eV_per_atom": -0.655, "band_gap_eV": 0.0, "magnetic_order": "none"}, "measured": ["Measured at an unlisted temperature: a = 3.106 Å and c = 4.946 Å (Zeitschrift für Kristallographie - New Crystal Structures 216, 329, 2001; COD 8101059). The relaxed volume is 1.2% smaller. In the measured cell, the relaxed fractional coordinates put every atom within 0.01 Å of its measured place."], "notes_on_the_results": {"notes": ["Relaxed Ta₂C: space group P-3m1, 3 atoms in the primitive cell, 13.61 Å³ per atom, 15.20 g/cm³", "Neighbours: Ta has 3 C at 2.18 Å and 12 Ta (3 at 3.02, 3 at 3.07 and 6 at 3.10 Å). C has 6 Ta at 2.18 Å [CTa₆ octahedron].", "Formation energy: −0.655 eV per atom, from bcc Ta (space group Im-3m) and graphite (space group P6_3/mmc).", "Magnetism: no moments. No lower state came from starting with parallel spins.", "Band gap (PBEsol): none, so it is a metal. Its electrons could fill whole bands, but these overlap the next by at least 0.80 eV. The density of states at the Fermi level, averaged over about 0.1 eV, is 0.22 per eV per atom."]}, "run_times": {"this_calculation": ["VASP, PBEsol single point, 3 runs (3 atoms, light settings): from 8 s (700 k-points) to 13 s (700 k-points, spin-polarised) on 16 vCPUs (AMD EPYC), summing to 34 s.", "The learned potential PET-OMat, finite-difference Hessian to precondition DFT's relaxation, 2 runs (3 atoms): 5 to 8 s each on 4 vCPUs.", "VASP, PBEsol relaxation, 2 runs (3 atoms): 24 s (576 k-points, 4 steps) and 67 s (3,179 k-points, 3 steps) on 16 vCPUs (AMD EPYC).", "VASP, PBEsol single point with band energies (3 atoms, 1,352 k-points, bands at 349 k-points): 34 s on 16 vCPUs (AMD EPYC).", "Together these used 43 vCPU-minutes."]}}